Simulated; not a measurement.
{"formula": "RbNaO", "space_group": "P4/nmm", "property": "elastic stiffness", "method": {"name": "r²SCAN, from the stresses under strains of about 1% with the atoms relaxed, at 0 K", "program": "dft", "known_error": "In our tests of r²SCAN on semiconductors and insulators without moments, the bulk modulus was typically 6% from the measured one (167 crystals), and the shear modulus 4%, mostly too high (57)."}, "notes": ["The constants are the independent ones, in Voigt's notation, with x along a and y in the plane of a and b.", "The first three moduli are a polycrystal's, as Hill's means of Reuss's and Voigt's bounds, and they give the sound speeds and the Debye temperature. The hydrostatic bulk modulus is a single crystal's, in the limit of zero pressure. The minimum conductivity is Cahill's estimate of what vibrations alone would carry in the same solid fully disordered, at high temperature, and isn't the crystal's.", "An elastically stable crystal can still have unstable vibrations.", "The remaining notes are on the crystal's structure and ground state.", "The gap in r²SCAN is typically 20 to 30% too narrow, by our tests."], "caution": "The crystal's structure or ground state is in some doubt; see the notes after the results.", "structure": {"origin_choice": 2, "cell": {"a": 4.05, "c": 6.498}, "sites": [["Rb", "2c", 0.25, 0.25, 0.357], ["Na", "2a", 0.75, 0.25, 0], ["O", "2c", 0.25, 0.25, 0.8063]], "relaxed_in": "r²SCAN", "starting_structure": "a calculated one from the Materials Project"}, "values": {"bulk_modulus_GPa": 40.2, "shear_modulus_GPa": 17.8, "young_modulus_GPa": 46.6, "poisson_ratio": 0.31, "elastically_stable": true, "elastic_constants_GPa": {"C11": 72.5, "C12": 16.4, "C13": 32.2, "C33": 55.4, "C44": 14.7, "C66": 24.6}, "density_g_per_cm3": 3.88, "hydrostatic_bulk_modulus_GPa": 40.2, "bulk_modulus_bounds_GPa": [40.2, 40.2], "shear_modulus_bounds_GPa": [16.8, 18.8], "universal_anisotropy_index": 0.57, "bulk_over_shear_modulus": 2.26, "young_moduli_along_x_y_z_GPa": [53.7, 53.7, 32.1], "linear_compressibilities_along_x_y_z_per_TPa": [8.14, 8.14, 8.59], "longitudinal_sound_speed_km_per_s": 4.06, "transverse_sound_speed_km_per_s": 2.14, "mean_sound_speed_km_per_s": 2.4, "debye_temperature_K": 273, "minimum_lattice_thermal_conductivity_W_per_m_K": 0.68}, "ground_state": {"method": "r²SCAN", "program": "dft", "energy_above_hull_meV_per_atom": 0, "magnetic_order": "none"}, "notes_on_the_results": {"notes": ["The remaining notes are on the crystal's structure and ground state.", "Learned potentials relaxed some other structures of this formula and put them higher, and DFT didn't calculate them, so one may still be lower."]}, "run_times": {"this_property": ["r²SCAN relaxation in a fixed cell for the elastic constants, 5 runs (6 atoms, 150 k-points): from 6 s (1 step) to 21 s (4 steps) on 4 vCPUs (AMD EPYC), summing to 68 s."]}}